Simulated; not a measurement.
{"defect": "interstitial O", "place": "in the electrode's outer plane at interface 2", "stack": "orthorhombic Hf₀.₅Zr₀.₅O₂ between W(001) electrodes with 6.0 more O per nm²", "series": ["Interstitial O, in a stack of orthorhombic Hf₀.₅Zr₀.₅O₂ between W(001) electrodes with 6.0 more O per nm², by its depth", "Interstitial O at the interface, for orthorhombic Hf₀.₅Zr₀.₅O₂ between electrodes, by the electrode", "Interstitials at interface 2, in a stack of orthorhombic Hf₀.₅Zr₀.₅O₂ between W(001) electrodes with 6.0 more O per nm², by the element"], "model": "The clean cell has 274 atoms and an area of 133 Å², with sides of 11.4 and 11.7 Å. It repeats the electrode and the oxide with no vacuum, so it's a shorted capacitor with two interfaces, whose outer planes of metal are 18.6 Å apart. The electrode is 6 atomic planes of bcc W(001). It's strained by +3.0% and −1.2% in the plane, to fit the oxide, which has r²SCAN's lattice. The oxide has 8 O atoms beyond its formula for each interface. Its interior is polarised across the layers, from interface 2 towards interface 1, and its planes of Hf and Zr alternate. From interface 1 to 2, its planes of 10 cations have 18, 20, 20, 20, 20, 20 and 18 O atoms before, between and after them. The learned potential PET-MAD annealed its faces from 2200 K, with springs that kept the electrode whole and the layers from mixing. r²SCAN took the lowest of 3 such stacks, tried 14 local disturbances on it (none of the last round lowered it by over 0.06 eV), and relaxed its atoms and period. It is one model, and a real interface has many structures. ", "method": "Plane-wave PAW DFT, with waves that fade out about a cutoff of 510 eV and end at 561, a shifted 2×2×1 k-mesh and 0.2 eV of Gaussian smearing, extrapolated to none. The meta-GGA r²SCAN relaxed all the atoms. The screened hybrid HSE06, the meta-GGA LAK and the GGA PBEsol are single points on its structures. Each functional's last run had a search for lower electronic states, and a free spin unless a note says otherwise. A hybrid gives the oxide the widest gap of these, and is the least suited to the metal. The learned potential PET-MAD tried it in 14 voids of this region, and relaxed 30 more starts around the best. r²SCAN relaxed 4 of the resulting forms. Before r²SCAN's lowest form was chosen, another learned potential relaxed 64 distortions of the best so far, and r²SCAN relaxed 3 of the new forms that it gave. The lattice is the clean stack's. Every formation energy includes r²SCAN's step to a 4×4×1 mesh, which is +0.02 eV. The oxide's band edges are its bulk's in the same functional, lined up by the potential at its inner atoms. The cell is neutral, so any charge on the defect comes from the electrodes, whose Fermi level sets it. Every value is for this cell's 7.5 × 10¹³ defects per cm², with no correction to a lone defect. Inside the oxide that density favours smaller charges, lowers a positive defect's levels and raises a negative one's. No value has vibrations or temperature.", "known_errors": "Against 10 measured barriers for electrons, in stacks with stoichiometric interfaces, HSE06 was 1.34 eV off on average (42% of their size), mostly too low. That failed our check, as it did no better between like cases than predicting no change. Against 8 measured barriers for electrons, in stacks with oxidised interfaces, HSE06 was 0.80 eV off on average (25% of their size), mostly too low. That failed our check, as it did no better between like cases than predicting no change. A defect's shift of the barrier had the measured sign in 9 of 9 cases in HSE06, as a median over sites, though 7 of those medians were under 0.1 eV. No formation energy or size of a shift was checked. Where this model's barriers differ from a real gate's, a defect inside the oxide can take another charge there, and its energy differs by about its charge times that. In r²SCAN, doubling the cell's area (at one k-point) lowered the formation energies of charged defects inside the oxide by 0.07 to 0.21 eV in HfO₂ (four cases, averaging 3.5% of their mean size) and by 0.4 to 0.5 eV in SiO₂ (three, 23%). It moved two in amorphous Al₂O₃ by −0.1 and +0.7 eV, the second of which had rebuilt the small cell's glass, and two at an interface by up to 0.06 eV. A harder search, from other random starts, agreed within 0.02 eV in 22 of 23 sampled cases, and lowered one O vacancy in a glass by 1.4 eV (23%). Both used only PET-MAD. Further starts from another learned potential lowered 5 of 50 cases by over 0.1 eV, by a median of 0.4 eV (19%) and up to 4.8, and the method says whether this case had those. No search annealed, so a lower form can still be missed, above all in a glass.", "notes": ["In r²SCAN the bonding also changed over 5 Å from the defect (Hf241–O273), which is particular to this model, and the bands' shifts include that dipole."], "conventions": "A formation energy exchanges atoms with O₂ molecules. Edges and peaks count from the Fermi level, and the near atoms' places from the defect, with z rising through the oxide from interface 1 to 2. The barrier runs from the Fermi level to the oxide's conduction edge. The bands' shift fades towards a far electrode because the two are shorted. The barrier's shift follows that of the bands back to the nearer interface, and a positive one raises the electrode's effective work function.", "formation_energy_eV": {"HSE06": -3.05, "LAK": -2.9, "r²SCAN": -3.24, "PBEsol": -3.4}, "electron_barrier_of_the_clean_interface_eV": {"HSE06": 2.1, "LAK": 1.74, "r²SCAN": 1.69, "PBEsol": 1.4}, "shift_of_that_barrier_eV": {"HSE06": -0.07, "LAK": -0.07, "r²SCAN": -0.06, "PBEsol": -0.04}, "agreement_of_the_functionals": {"formation_energy": "the same sign in all, with a spread of 0.50 eV, or 16% of its mean size", "shift_of_the_barrier": "the same sign in all, with a spread of 0.03 eV, or 50% of its mean size"}, "relaxed_structure": {"r²SCAN": {"bonds_angstrom": {"O275": {"W7": 1.95, "W13": 1.97, "W14": 2.1, "W18": 2.12}}, "new_bonds_between_host_atoms_angstrom": {"W7–O267": 2.07, "Hf241–O273": 2.56}, "broken_bonds_angstrom": {"W7–W13": 3.85}, "largest_move_of_a_host_atom_angstrom": {"within 5 Å": 0.49, "beyond": 0.2}, "near_atoms_angstrom": {"O275": [0.0, 0.0, 0.0], "W7": [-1.55, 1.12, -0.38], "W13": [1.6, -1.09, -0.33], "W14": [-0.92, -1.36, 1.3], "W18": [0.96, 1.33, 1.34], "O251": [1.33, -0.06, -2.11], "O252": [-1.99, -0.4, -1.67], "O274": [-0.21, 2.2, -1.57], "O256": [0.02, -2.55, -1.95], "W33": [-1.28, 0.93, 2.89], "W39": [1.29, -0.93, 2.92], "W2": [-3.16, -1.68, -0.39], "W1": [-0.54, -3.55, -0.27], "W3": [0.57, 3.57, -0.2], "W12": [3.26, 1.66, -0.27], "W26": [3.49, -0.52, 1.36], "Hf245": [0.95, 1.78, -3.2]}}}, "other_minima_without_the_electronic_search": {"r²SCAN": [{"eV_higher": 0.24, "bonded_to": "four W"}, {"eV_higher": 0.43, "bonded_to": "four W"}, {"eV_higher": 0.73, "bonded_to": "four W"}, {"eV_higher": 0.77, "bonded_to": "four W"}]}, "electrons": {"HSE06": {"oxide_edges_nearest_the_defect_in_the_clean_stack_eV": {"valence": -3.46, "conduction": 2.1}, "bader_charges": {"O275": -1.27, "W7": 1.54, "W13": 1.23, "W14": 0.26, "W18": 0.22}, "their_changes_from_the_clean_stack": {"W7": 0.56, "W13": 0.31, "W14": 0.29, "W18": 0.26}, "spin_on_the_near_atoms_muB": 0.0, "shift_of_the_oxide's_bands_eV_by_distance_from_that_interface": {"4 Å": -0.09, "7 Å": -0.06, "9 Å": -0.04, "12 Å": -0.04, "15 Å": -0.02}}, "LAK": {"oxide_edges_nearest_the_defect_in_the_clean_stack_eV": {"valence": -2.84, "conduction": 1.74}, "bader_charges": {"O275": -1.28, "W7": 1.54, "W13": 1.23, "W14": 0.26, "W18": 0.22}, "their_changes_from_the_clean_stack": {"W7": 0.56, "W13": 0.31, "W14": 0.28, "W18": 0.24}, "spin_on_the_near_atoms_muB": 0.02, "shift_of_the_oxide's_bands_eV_by_distance_from_that_interface": {"4 Å": -0.08, "7 Å": -0.06, "9 Å": -0.04, "12 Å": -0.03, "15 Å": -0.02}}, "r²SCAN": {"oxide_edges_nearest_the_defect_in_the_clean_stack_eV": {"valence": -2.76, "conduction": 1.69}, "bader_charges": {"O275": -1.25, "W7": 1.5, "W13": 1.21, "W14": 0.25, "W18": 0.22}, "their_changes_from_the_clean_stack": {"W7": 0.54, "W13": 0.31, "W14": 0.28, "W18": 0.25}, "spin_on_the_near_atoms_muB": 0.0, "shift_of_the_oxide's_bands_eV_by_distance_from_that_interface": {"4 Å": -0.07, "7 Å": -0.05, "9 Å": -0.03, "12 Å": -0.03, "15 Å": -0.02}}, "PBEsol": {"oxide_edges_nearest_the_defect_in_the_clean_stack_eV": {"valence": -2.47, "conduction": 1.4}, "bader_charges": {"O275": -1.2, "W7": 1.45, "W13": 1.18, "W14": 0.24, "W18": 0.21}, "their_changes_from_the_clean_stack": {"W7": 0.52, "W13": 0.31, "W14": 0.28, "W18": 0.26}, "spin_on_the_near_atoms_muB": 0.0, "shift_of_the_oxide's_bands_eV_by_distance_from_that_interface": {"4 Å": -0.06, "7 Å": -0.04, "9 Å": -0.03, "12 Å": -0.02, "15 Å": -0.02}}}, "run_times": ["survey of an interstitial's places with the learned potential PET-MAD (275 atoms): 185 s on 16 vCPUs (AMD EPYC).", "search of the defect's forms with the learned potential PET-MAD (275 atoms): 611 s on 16 vCPUs (AMD EPYC).", "relaxation with r²SCAN, 8 runs (274 to 275 atoms): 97 to 388 s each on 32 vCPUs (AMD EPYC, Intel Xeon).", "single point with r²SCAN, 4 runs (274 to 275 atoms): 347 to 1,472 s each on 32 vCPUs (AMD EPYC, Intel Xeon).", "relaxations with a learned potential, and not DFT (275 atoms): 13 s on one shared H100.", "single point with HSE06, 2 runs (274 to 275 atoms): 322 to 420 s each on one H200.", "single point with LAK, 2 runs (274 to 275 atoms): 2,772 to 4,591 s each on 32 vCPUs (AMD EPYC).", "single point with PBEsol, 2 runs (274 to 275 atoms): 509 to 1,159 s each on 32 vCPUs (AMD EPYC, Intel Xeon)."]}